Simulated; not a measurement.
{"formula": "TlSe", "space_group": "I4/mcm", "property": "the gap in a hybrid made for molecules, with unscreened exchange at long range", "method": {"name": "a long-range corrected hybrid, starting from the crystal as relaxed in r²SCAN+rVV10", "program": "dft", "settings": {"hybrid": "CAM-B3LYP"}, "run_in": "CAM-B3LYP", "as_run": ["The DFT code calculated the crystal as relaxed in r²SCAN+rVV10, with no atom moved, in CAM-B3LYP, which has 19% exact exchange at short range and 65% at long range, with parameters fitted to molecules."], "in_general": "CAM-B3LYP (Yanai et al., 2004) and LC-ωPBE (Vydrov and Scuseria, 2006) lack a crystal's screening. Spin–orbit coupling and zero-point motion are left out. Allowing for those, in our tests CAM-B3LYP's gaps were 1 to 3 eV too wide in semiconductors and main-group oxides, and LC-ωPBE's 4 to 5, reaching 5 and 7 with partly filled d shells. CAM-B3LYP was within about 1 eV in alkali halides and alkaline-earth fluorides. The DFT code gives the levels and the moments. Our own scripts find the band edges, taking levels between the k-mesh's points from a like hybrid of shorter range.", "caveats": ["Spin–orbit coupling, which is left out, may narrow this gap. In our tests on 202 insulators with thallium, pooled over methods from PBE and r²SCAN to hybrids and G₀W₀, it took 0.15 eV off the gap in the median, and up to 1.0."]}, "notes": ["The DFT code calculated the crystal as relaxed in r²SCAN+rVV10, with no atom moved, in CAM-B3LYP, which has 19% exact exchange at short range and 65% at long range, with parameters fitted to molecules."], "values": {"band_gap_by_CAM-B3LYP_in_eV": 2.85}, "structure": {"cell": {"a": 8.023, "c": 7.027}, "sites": [["Tl", "4a", 0, 0, 0.25], ["Tl", "4b", 0, 0.5, 0.25], ["Se", "8h", 0.1802, 0.6802, 0]], "relaxed_in": "r²SCAN+rVV10", "starting_structure": "a measured one from the Crystallography Open Database"}, "notes_on_the_results": {"notes": ["Band gap (CAM-B3LYP): 2.85 eV, indirect, from the zone-boundary point k = (1, 0, 0) to a point near k = (0.5, 0.5, 0.26). The least direct gap is 3.44 eV, at a point near k = (0, 0, 0.86). Spin–orbit coupling, which is left out, may narrow this gap. In our tests on 202 insulators with thallium, pooled over methods from PBE and r²SCAN to hybrids and G₀W₀, it took 0.15 eV off the gap in the median, and up to 1.0. r²SCAN+rVV10's own gap is 0.14 eV, and its least direct gap is 0.81 eV. Here k is in the reciprocal axes of the conventional cell."]}, "run_times": {"this_calculation": ["CAM-B3LYP single point (8 atoms, 4×4×4 k-mesh): 49 s on 16 vCPUs (AMD EPYC).", "The DFT code, double-range-separated hybrid single point with band energies (8 atoms, 4×4×4 k-mesh, bands at 3 k-points): 64 s on 16 vCPUs (AMD EPYC).", "Together these used 30 vCPU-minutes."]}}